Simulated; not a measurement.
{"formula": "Ca2MnPt3", "space_group": "R-3m", "property": "surface energy and work function", "of": {"face": "(1 0 -1 1)", "termination": "half a plane of Pt, with Ca at 0.56 Å beneath it as cut"}, "method": {"name": "r²SCAN on a slab", "program": "dft", "known_error": "In our r²SCAN tests on four faces of Fe and Ni, work functions were 0.25 to 1.0 eV too low, and Fe's mean surface energy matched measurement; other magnets' are untested."}, "notes": ["The slab was started in the crystal's magnetic order, and no other was tried at the face.", "The surface stress is rough: in our test on one face of a metal, it went from 0.8 to 1.9 N/m with the mesh and the thickness.", "The moments are sizes, for each element's outermost atoms, however deep those lie. Each is within a sphere whose radius is about 0.4 of its atom's shortest bond, so a change in that bond at the face changes the value by that alone.", "The cut leaves half of one plane on each side, and a face that ends in a whole plane can have very different values.", "The cut breaks 28.1 Ca–Pt (3.06 to 3.20 Å), 12.0 Ca–Ca (3.12 to 3.39 Å), 8.0 Ca–Mn (3.27 Å), 8.0 Pt–Pt (2.79 Å) and 4.0 Mn–Pt (2.63 Å) bonds per nm², for the two new faces together.", "The slab is bare and stoichiometric. A learned potential (PET-OMat) chose its cut and starting positions, from which r²SCAN relaxed it. A reconstruction may have been missed, and no other thickness was tried.", "The values leave out spin–orbit coupling.", "The remaining notes are on the crystal's structure and ground state.", "r²SCAN can give a metal moments that are too large, or that the real one lacks, and can choose the wrong order."], "structure": {"cell": {"a": 5.585, "c": 12.476}, "sites": [["Ca", "6c", 0, 0, 0.3751], ["Mn", "3a", 0, 0, 0], ["Pt", "9d", 0.5, 0, 0.5]], "relaxed_in": "r²SCAN", "starting_structure": "a guess, made by putting other elements into another crystal's structure, and relaxing or resizing it with learned potentials", "slab": {"atoms": 72, "thickness_A": 13.5, "surface_cell": {"a": 8.92, "b": 11.17, "gamma": 90.0}}}, "values": {"surface_energy_J_per_m2": 1.3, "work_function_eV": 2.97, "tensile_surface_stress_averaged_over_directions_N_per_m": 1.6, "outer_atoms_move_out_from_slab_middle_A": {"Pt": -0.16}, "moment_within_spheres_of_topmost_atoms_μB": {"Mn": 4.0}, "their_moment_within_spheres_in_the_crystal_μB": {"Mn": 3.93}}, "ground_state": {"method": "r²SCAN", "program": "dft", "energy_above_hull_meV_per_atom": 0, "magnetic_order": "antiferromagnetic"}, "notes_on_the_results": {"notes": ["Another cut of this face gives 1.33 J/m², as the mean of its two sides."]}, "run_times": {"this_property": ["The learned potential PET-OMat, first guess at the structure, which DFT may not use (12 atoms): 9 s on 4 vCPUs (AMD EPYC).", "The learned potential PET-OMat, screening and relaxations of candidate slabs, 3 runs (at most 96 atoms): from 38 s (1 face) to 2.5 min (12 faces) on 16 vCPUs, summing to 4.4 min.", "r²SCAN relaxation in a fixed cell, 6 runs (spin-polarised, cell with vacuum): from 94 s (24 atoms, 49 k-points, 4 steps) to 15 min (72 atoms, 16 k-points, 5 steps) on 16 vCPUs (Intel Xeon), summing to 38 min.", "r²SCAN single point, 12 runs (spin-polarised): from 65 s (12 atoms, 800 k-points) to 26 min (72 atoms, 30 k-points, cell with vacuum) on 16 vCPUs, summing to 63 min.", "Together these used 28 vCPU-hours.", "These runs were for 6 cuts of its faces together."]}}